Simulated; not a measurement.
{"series": "Loss of iPr-amd from MMe3(iPr-amd) as a radical, in the gas", "what_changes": "the central atom, M", "about": "These values are gathered from the members' own records, and the series may have further members that aren't given here. A pair of members is compared in the methods that have both. The methods disagree on it if two put it in opposite orders, each by more than any stated margin, and it's otherwise too close to tell if one is within that margin. Signs are counted likewise. A percentage is null where the mean size is within the margin. Agreement between methods doesn't show that they're right.", "quantities": [{"quantity": "the reaction's enthalpy at 298 K, in kJ/mol", "methods_and_checks": ["Single points, in Gaussian bases, on PBE0-D3(BJ) structures, with shared vibrational and spin–orbit terms. CCSD(T) is in a triple-zeta basis, with MP2's correction to quadruple zeta. A member may never have been made. The check that follows covers only the members that are marked as within it. On 36 measured main-group bond enthalpies (nearly all to H, halogens or alkyls, and none of them to Ga or In), ωB97M-V is off by a mean of 10 kJ/mol (3.1%), and passes the marks that were set beforehand."], "members": [{"member": "SiMe3(iPr-amd)", "ωB97M-V": 394.6, "PBE0-D3(BJ)": 364.7, "r²SCAN-D4": 348.1, "ωB97M(2)": 392.3, "CCSD(T)": 387.0}, {"member": "GeMe3(iPr-amd)", "ωB97M-V": 319.6, "PBE0-D3(BJ)": 305.5, "r²SCAN-D4": 288.9, "ωB97M(2)": 328.1, "CCSD(T)": 326.1}, {"member": "SnMe3(iPr-amd)", "ωB97M-V": 306.3, "PBE0-D3(BJ)": 292.3, "r²SCAN-D4": 278.9, "ωB97M(2)": 314.3, "CCSD(T)": 312.2}], "agreement": {"margin": 4.0, "all methods": {"on_each_member's_sign": {"agree": 3, "disagree": 0}, "on_each_pair's_order": {"agree": 3, "disagree": 0}}, "PBE0-D3(BJ) against ωB97M-V": {"on_each_member's_sign": {"agree": 3, "disagree": 0}, "on_each_pair's_order": {"agree": 3, "disagree": 0}, "mean_difference": -19.3, "mean_absolute_difference_as_percent_of_the_mean_size": 5.7, "mean_absolute_difference_in_changes_between_members_as_percent_of_their_mean_size": 18.0}, "r²SCAN-D4 against ωB97M-V": {"on_each_member's_sign": {"agree": 3, "disagree": 0}, "on_each_pair's_order": {"agree": 3, "disagree": 0}, "mean_difference": -34.9, "mean_absolute_difference_as_percent_of_the_mean_size": 10.2, "mean_absolute_difference_in_changes_between_members_as_percent_of_their_mean_size": 21.6}, "ωB97M(2) against ωB97M-V": {"on_each_member's_sign": {"agree": 3, "disagree": 0}, "on_each_pair's_order": {"agree": 3, "disagree": 0}, "mean_difference": 4.73, "mean_absolute_difference_as_percent_of_the_mean_size": 1.8, "mean_absolute_difference_in_changes_between_members_as_percent_of_their_mean_size": 12.2}, "CCSD(T) against ωB97M-V": {"on_each_member's_sign": {"agree": 3, "disagree": 0}, "on_each_pair's_order": {"agree": 3, "disagree": 0}, "mean_difference": 1.6, "mean_absolute_difference_as_percent_of_the_mean_size": 2.0, "mean_absolute_difference_in_changes_between_members_as_percent_of_their_mean_size": 16.0}}}]}